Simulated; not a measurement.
{"formula": "Gd3Al5O12", "space_group": "Ia-3d", "property": "electric field gradients and quadrupole couplings", "method": {"name": "r²SCAN", "program": "dft", "known_error": "In our tests on 74 crystals, none a known magnet or with a U, 83 quadrupole couplings lay typically 10% from the measured ones, but small ones can be far off, and in four salts with nearly degenerate d orbitals Fe's Mössbauer splittings were mostly 1.6 to 3 times too large."}, "notes": ["The gradients are for atoms at rest. Vzz is the tensor's principal value of largest size. A coupling is the size of eQVzz/h, for the isotope's tabulated quadrupole moment Q (Stone, IAEA, INDC(NDS)-0833, 2021). A site's number counts its element's sites in the structure's order.", "Spin–orbit coupling is left out, which can move the gradients at and beside Gd. In our tests it moved some heavy elements' by next to nothing, and Bi's in Bi₂Se₃ by over half.", "The gradient at Gd is less sure than the known error says: in our tests on three metals, Gd's was 0.4 to 1.6 times the measured one.", "The gradients are those of the magnetic state, whose order, uneven filling of the orbitals or slight distortion can give a site a gradient or an asymmetry that the structure's symmetry forbids. Where it makes a site's atoms differ, the largest is given. An NQR line leaves out the hyperfine field of that order, which would split it.", "The remaining notes are on the crystal's structure and ground state.", "The gap in r²SCAN is typically 20 to 30% too narrow, by our tests.", "r²SCAN can choose the wrong magnetic order, or give one to a crystal that really has none."], "caution": "Some of these results are doubtful; see the notes after them.", "structure": {"cell": {"a": 12.107}, "sites": [["Gd", "24c", 0.125, 0, 0.25], ["Al", "16a", 0, 0, 0], ["Al", "24d", 0.375, 0, 0.25], ["O", "96h", 0.0317, 0.049, 0.6483]], "relaxed_in": "r²SCAN", "starting_structure": "a calculated one from the Materials Project"}, "values": {"sites": {"Gd": {"Vzz_1e21_V_per_m2": -15.8, "asymmetry": 0.28, "isotope": "155Gd", "quadrupole_coupling_size_MHz": 487, "highest_NQR_line_MHz": 246}, "Al1": {"Vzz_1e21_V_per_m2": 0.048, "asymmetry": 0.0, "Vzz_axis": "along ⟨111⟩", "isotope": "27Al", "quadrupole_coupling_size_MHz": 0.171, "highest_NQR_line_MHz": 0.051}, "Al2": {"Vzz_1e21_V_per_m2": -1.33, "asymmetry": 0.0, "Vzz_axis": "along ⟨100⟩", "isotope": "27Al", "quadrupole_coupling_size_MHz": 4.72, "highest_NQR_line_MHz": 1.42}, "O": {"Vzz_1e21_V_per_m2": 2.93, "asymmetry": 0.82, "isotope": "17O", "quadrupole_coupling_size_MHz": 1.81, "highest_NQR_line_MHz": 0.494}}}, "ground_state": {"method": "r²SCAN", "program": "dft", "energy_above_hull_meV_per_atom": 0, "magnetic_order": "antiferromagnetic", "kind_of_order_is_decided_in_this_method": false}, "notes_on_the_results": {"notes": ["By Löwdin's projections, Al1's p orbital along the axis of Vzz holds 0.44 electrons, and the two across it 0.42 each on average; Al2's p orbital along the axis of Vzz holds 0.44 electrons, and the two across it 0.40 each on average. These counts move charge from anions to cations, so they compare only between sites with like neighbours, and to about 0.03 electron. In our tests an imbalance of under 0.2 electron followed the gradient poorly.", "Where the asymmetry is near 1, Vzz's sign and axis say little.", "The remaining notes are on the crystal's structure and ground state.", "The magnetic order is undecided, since the lowest states are too close to rank with confidence.", "The gap depends on the order: in r²SCAN and on the same k-points, another state, with a net moment of 7.0 μB per formula unit, has a gap that is 0.13 eV narrower."]}, "run_times": {"this_property": ["r²SCAN single point with electric field gradients (80 atoms, 4×4×4 k-mesh, spin-polarised): 4.0 min on 16 vCPUs (AMD EPYC).", "r²SCAN single point (80 atoms, 4×4×4 k-mesh, spin-polarised): 4.0 min on 16 vCPUs (AMD EPYC).", "Together these used 2.2 vCPU-hours."]}}